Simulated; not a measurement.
{"formula": "ScTaNi2Pt4", "space_group": "Pmm2", "property": "electric field gradients and quadrupole couplings", "method": {"name": "r²SCAN", "program": "our DFT code", "known_error": "These runs use our DFT code's usual PAW data, as the ground state did."}, "notes": ["The gradients are for atoms at rest. Vzz is the tensor's principal value of largest size. A coupling is the size of eQVzz/h, for the isotope's tabulated quadrupole moment Q (Stone, IAEA, INDC(NDS)-0833, 2021). A site's number counts its element's sites in the structure's order.", "Spin–orbit coupling is left out, which can move the gradients at and beside Ta and Pt. In our tests it moved some heavy elements' by next to nothing, and Bi's in Bi₂Se₃ by over half.", "The gradients are those of the magnetic state, whose order, uneven filling of the orbitals or slight distortion can give a site a gradient or an asymmetry that the structure's symmetry forbids. Where it makes a site's atoms differ, the largest is given. An NQR line leaves out the hyperfine field of that order, which would split it."], "caution": "Some of these results are doubtful; see the notes after them.", "values": {"sites": {"Sc": {"Vzz_1e21_V_per_m2": 1.22, "asymmetry": 0.09, "isotope": "45Sc", "quadrupole_coupling_size_MHz": 6.49, "highest_NQR_line_MHz": 1.39}, "Ta": {"Vzz_1e21_V_per_m2": 6.77, "asymmetry": 0.47, "isotope": "181Ta", "quadrupole_coupling_size_MHz": 519, "highest_NQR_line_MHz": 109}, "Ni1": {"Vzz_1e21_V_per_m2": -2.64, "asymmetry": 0.4, "isotope": "61Ni", "quadrupole_coupling_size_MHz": 10.3, "highest_NQR_line_MHz": 5.31}, "Ni2": {"Vzz_1e21_V_per_m2": -2.49, "asymmetry": 0.47, "isotope": "61Ni", "quadrupole_coupling_size_MHz": 9.77, "highest_NQR_line_MHz": 5.06}, "Pt1": {"Vzz_1e21_V_per_m2": -7.82, "asymmetry": 0.94, "Vzz_axis": "at 64° to its shortest bond (to Ni)"}, "Pt2": {"Vzz_1e21_V_per_m2": -8.72, "asymmetry": 0.03, "Vzz_axis": "towards a neighbouring Pt"}}}, "structure": {"cell": {"a": 4.411, "b": 5.5, "c": 4.852}, "sites": [["Sc", "1a", 0, 0, 0], ["Ta", "1d", 0.5, 0.5, 0.3128], ["Ni", "1b", 0, 0.5, 0.983], ["Ni", "1c", 0.5, 0, 0.3507], ["Pt", "2g", 0, 0.249, 0.4816], ["Pt", "2h", 0.5, 0.2554, 0.8337]], "relaxed_in": "r²SCAN", "starting_structure": "a calculated one from the Open Quantum Materials Database"}, "ground_state": {"method": "r²SCAN", "program": "our DFT code", "energy_above_hull_meV_per_atom": 56, "magnetic_order": "antiferromagnetic", "kind_of_order_is_decided_in_this_method": false}, "notes_on_the_results": {"notes": ["By Löwdin's projections in our DFT code, Pt1's d orbitals hold 8.96 electrons, and dxy + dx²−y² − (dxz + dyz)/2 − dz² is +0.01, with z along the axis of Vzz; Pt2's d orbitals hold 8.97 electrons, and dxy + dx²−y² − (dxz + dyz)/2 − dz² is −0.02, with z along the axis of Vzz. These counts move charge from anions to cations, so they compare only between sites with like neighbours, and to about 0.03 electron. A positive imbalance makes Vzz more positive, but uneven p orbitals, which aren't counted, often outweigh it.", "The gradient at Pt1 and Pt2 is what is left of large parts that cancel.", "The gradient at Ni1 and Ni2 is less sure than the known error says. In our repeats of gradients over 0.3 × 10²¹ V/m² that passed our other checks, our DFT code's and VASP's sizes differed by over a quarter at 17 of 48 sites of Ni, against 4% of the sites of most other elements.", "At Sc, Ta, Ni1 and Ni2, a coarser mesh of k-points may change the gradient by up to a quarter, or by 0.04 × 10²¹ V/m² where it is small.", "We haven't compared a gradient at Pt1 and Pt2 with measurement, so the known error doesn't cover it.", "Where the asymmetry is near 1, Vzz's sign and axis say little.", "The remaining notes are on the crystal's structure and ground state.", "The magnetic order is undecided, since the lowest states are too close to rank with confidence. Only some starts reach its moments, and DFT often gives such a metal moments that the real one lacks, so this one's may not be real."]}, "run_times": {"this_property": ["Our DFT code, r²SCAN single point with electric field gradients (16 atoms, 792 k-points, spin-polarised): 6.7 min on 16 vCPUs (Intel Xeon).", "Our DFT code, r²SCAN single point with electric field gradients on a coarser k-mesh as a check (16 atoms, 378 k-points, spin-polarised): 3.7 min on 16 vCPUs (Intel Xeon).", "Our DFT code, r²SCAN single point (16 atoms, 378 k-points, spin-polarised): 2.4 min on 16 vCPUs (AMD EPYC).", "Together these used 3.4 vCPU-hours."]}}